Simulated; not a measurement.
{"material": "amorphous Zr₅₈Al₃₇Ti₅ oxide", "nominal_atomic_percent": {"Al": 13.14, "O": 64.48, "Ti": 1.78, "Zr": 20.6}, "how_its_cells_were_made": "The learned potential PET-MAD-S 1.6 cooled 6 melts of about 100 atoms (starting temperature 3400 to 3900 K) at 74 to 87 K/ps, with its pressure corrected to DFT's, to 45% of their starting temperature, and then to 300 K in a few ps. VASP, in r²SCAN+rVV10 without spin, then relaxed each glass's atoms and volume at 0 K. Springs kept the hot anions from pairing. So fast a quench leaves more disorder than a real glass has, and the composition may really crystallise or unmix.", "cells": 6, "density": {"method": "The volume that VASP's r²SCAN+rVV10 gave after the learned potential's quench.", "known_error": "It was 4% from the measured density (root mean square) in 45 oxide glasses and dense films.", "g_per_cm3": 4.7}, "thermal_conductivity": {"method": "Calculated by the harmonic theory of Allen and Feldman, in r²SCAN+rVV10 without spin, by our plane-wave PAW DFT code. That relaxed each cell's atoms again at its volume, to 0.003 eV/Å, and found its force constants by perturbation theory, at 500 eV and Γ. They were interpolated to 4×4×4 wavevectors, with the long-ranged forces of the Born charges. A mode's diffusivity sums its couplings to the others by the heat flux, and we gave that sum's delta function a Gaussian's standard deviation of 1.2 to 1.3 meV, which is four spacings of the lower half of the modes. The modes have Bose–Einstein statistics, and the structure is frozen at every temperature. Anharmonicity, the long free paths of sound waves, any electrons' heat and a film's interfaces are left out.", "known_error": "It usually reads low, and it failed its check on films. For about 55 bulk oxide glasses at room temperature, it gave a median 0.8 of the measured value, and 0.65 to 1.1 for eight in ten. About a quarter of those were measured as diffusivities, which we multiplied by our own heat capacities. For 19 oxide and nitride films the median was 0.8 too, but that range was 0.5 to 1.6, and it predicted the changes between one laboratory's films no better than assuming none. In–Zn and In–Ga–Zn oxides read 0.45 to 0.75, and no oxide of Hf or Zr could be checked. Other temperatures are nearly unchecked, and the cold values can be much lower still, as Si₃N₄'s was at 100 K.", "numerical_tests": "In tests on three to fourteen oxide cells each, other k-points, a higher cutoff or HSE06 moved the value at 300 K by under 2%. Twice the atoms moved Al₂O₃'s by 2%, and SiO₂'s by −1 ± 8%. VASP's force constants, with our own sum, agreed within 3% in two cells.", "at_300_k_w_per_m_k": 1.09, "its_standard_error_over_the_cells": 0.02, "by_cell_at_300_k_w_per_m_k": {"1": 1.11, "2": 1.1, "3": 1.16, "4": 1.03, "5": 1.11, "6": 1.04}, "thermal_diffusivity_at_300_k_mm2_per_s": 0.435, "by_temperature_w_per_m_k": {"100 K": 0.482, "150 K": 0.711, "200 K": 0.881, "250 K": 1.0, "300 K": 1.09, "400 K": 1.2, "500 K": 1.27, "600 K": 1.3}}, "minimum_thermal_conductivity": {"method": "Cahill and Pohl's formula, for comparison, with the speeds of sound from Voigt's averages of VASP's r²SCAN+rVV10 elastic constants. For those a learned potential proposed how the ions follow a strain.", "known_error": "For about 75 oxides and nitrides, the value at 300 K was a median 1.0 times the measured one, and 0.7 to 1.6 for eight in ten. Such cells' Young's moduli average about a fifth under the measured ones, so the speeds are probably a tenth low.", "longitudinal_and_transverse_speeds_km_per_s": [6.36, 3.36], "at_300_k_w_per_m_k": 1.2, "at_high_temperature_w_per_m_k": 1.4}, "thermodynamics": {"method": "Our harmonic sums over the same r²SCAN+rVV10 modes of our DFT code, at constant volume.", "known_error": "They weren't checked against measurements. They leave out anharmonicity, expansion, the glass transition and the configurational entropy.", "heat_capacity_j_per_g_k": {"100 K": 0.187, "150 K": 0.306, "200 K": 0.404, "250 K": 0.479, "300 K": 0.534, "400 K": 0.607, "500 K": 0.65, "600 K": 0.675}, "vibrational_entropy_at_300_k_j_per_k_and_mole_of_atoms": 16.8, "zero_point_energy_mev_per_atom": 76.1}, "vibrations": {"method": "Our sums over the same harmonic r²SCAN+rVV10 modes and Allen–Feldman diffusivities of our DFT code, with the cells pooled. A participation ratio is 1 where all atoms share a mode's energy equally.", "known_error": "They weren't checked against measurements. In four cells of various glasses, VASP's wavenumbers agreed within about 5 cm⁻¹ (root mean square). So small a cell describes the lowest band poorly, and overstates a localised mode's participation ratio.", "columns": ["per cent of the modes", "their mean diffusivity in mm²/s", "per cent of the conductivity at 300 K", "their mean participation ratio at Γ", "per cent of the infrared intensity at Γ, by the Born charges of every cell"], "by_wavenumber_per_cm": {"0 to 50": [0.8, 1.454, 3.6, 0.16, 0.1], "50 to 100": [4.0, 0.74, 9.4, 0.27, 0.8], "100 to 150": [7.0, 0.576, 12.5, 0.31, 1.6], "150 to 200": [8.2, 0.512, 12.6, 0.37, 3.3], "200 to 250": [8.4, 0.476, 11.7, 0.43, 5.4], "250 to 300": [8.5, 0.426, 10.1, 0.46, 8.7], "300 to 350": [7.8, 0.388, 8.0, 0.47, 9.6], "350 to 400": [7.7, 0.369, 7.0, 0.46, 11.4], "400 to 450": [7.4, 0.354, 6.0, 0.42, 11.1], "450 to 500": [7.2, 0.33, 5.0, 0.4, 10.1], "500 to 550": [6.5, 0.316, 4.0, 0.37, 9.2], "550 to 600": [5.2, 0.307, 2.8, 0.34, 7.2], "600 to 650": [4.5, 0.296, 2.1, 0.32, 5.6], "650 to 700": [3.9, 0.299, 1.6, 0.31, 3.9], "700 to 750": [4.1, 0.282, 1.5, 0.26, 3.8], "750 to 800": [3.7, 0.273, 1.1, 0.21, 3.1], "800 to 850": [2.7, 0.243, 0.6, 0.16, 2.5], "850 to 900": [1.5, 0.199, 0.3, 0.1, 1.3], "900 to 950": [0.7, 0.097, 0.1, 0.05, 0.9], "950 to 1000": [0.3, 0.038, 0.0, 0.03, 0.3]}}, "dielectric_response": {"method": "Perturbation theory in r²SCAN+rVV10 by our DFT code, on a shifted 2×2×2 mesh, with the ions' part from the harmonic modes at Γ. One soft mode can dominate that part in a cell, so these are medians over every cell.", "known_error": "These weren't themselves checked against measurements. In 356 oxide cells both constants were a median 2% above those of a method in VASP, whose static constant erred by about 25% against measured oxides. That one was 1.6 to 1.8 times too high for five of nine films with much La or Zr, and only 0.4 to 0.6 of the four highest measured constants, those of Nb₂O₅, SrTa₂O₆, LaLuO₃ and a bismuth borate.", "electronic_dielectric_constant": 4.12, "static_dielectric_constant": 20.5, "mean_born_charges_e": {"Al": 2.98, "O": -2.35, "Ti": 4.66, "Zr": 5.01}}, "run_times": ["r²SCAN+rVV10 relaxation, perturbation theory with a field and Allen–Feldman sums in our DFT code, 6 runs (96 to 104 atoms): 375 to 504 s each on 16 vCPUs (AMD EPYC)."]}